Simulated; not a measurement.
{"formula": "TlH2I3", "space_group": "C2/c", "property": "relaxed structure and formation energy", "method": {"name": "r²SCAN+rVV10", "program": "our DFT code", "known_error": "On molecular and organic crystals with hydrogen in our tests, none with a Hubbard U, it put 14 formation energies 0.1 eV per atom below their measured enthalpies, and made volumes 5% too small, on average. Its competing phases and elements may have used any of our builds. Put on one zero, their energies agreed within 0.13 meV per atom in nine of ten, but about one magnetic run in fifty ended in another state."}, "notes": ["A learned potential took the relaxation's first steps, and DFT finished it. No distortion of lower symmetry was looked for, except any that an order of spins or orbitals brings, so the crystal may be unstable against one.", "The values with spin–orbit coupling rest on a further run, with no atom moved. All the others leave it out. In our tests on six compounds, our DFT code and VASP differed by 0.01 eV per atom on average in the coupling's effect on the formation energy.", "The hull is built from a list of measured and predicted phases of these elements, in the same method. Most of those were relaxed by a learned potential and then loosely by DFT, which in a few left the potential's cell as it was.", "Without spin–orbit coupling, which lowers free atoms of Tl, Pb, Bi and Po, the cohesive energy is too high.", "The formation energy leaves out zero-point energy, which matters with so much hydrogen.", "A label such as I1 counts that element's sites, in the structure's order.", "The formation energy is relative to hcp Tl, H₂ molecules and solid I₂.", "Our list of phases has no other structure of this formula, so none was compared.", "Without spin–orbit coupling, the gap in r²SCAN+rVV10 of a halide of Tl or Pb is typically about 10% too narrow.", "With spin–orbit coupling a gap in r²SCAN+rVV10 is usually too narrow, so it needn't be nearer the real one than the gap without."], "caution": "Some of these results are doubtful; see the notes after them.", "values": {"formation_energy_eV_per_atom": -0.196, "energy_above_hull_meV_per_atom": 61, "cohesive_energy_eV_per_atom": 2.09, "band_gap_eV": 3.22, "gap_is_direct": false, "least_direct_gap_eV": 3.45, "density_g_per_cm3": 5.24, "volume_Å3_per_atom": 31.0, "magnetic_order": "none", "formation_energy_with_spin_orbit_eV_per_atom": -0.157, "band_gap_with_spin_orbit_eV": 2.69, "least_direct_gap_with_spin_orbit_eV": 2.96, "dimensions_of_bonding": 1, "is_polar": false, "nearest_neighbours_Å": {"H–I": 1.74, "Tl–I": 3.43}, "neighbours": {"Tl": "9 I at 3.43 to 4.10 Å", "H": "1 I at 1.74 Å, facing 1 I at 2.16 Å (I–H···I 171°)", "I1": "2 H at 2.16 Å (bonded to other atoms) and 3 Tl (1 at 3.43 and 2 at 4.10 Å)", "I2": "1 H at 1.74 Å and 3 Tl (1 at 3.60, 1 at 3.64 and 1 at 3.99 Å)"}, "lowest_mixture_of_other_formulas": [{"formula": "TlI3", "space_group": "Pnma", "share_of_atoms": 0.667, "formation_energy_eV_per_atom": -0.383, "structure_is_from": "the Materials Project"}, {"formula": "H2", "space_group": "I4/mmm", "share_of_atoms": 0.333, "formation_energy_eV_per_atom": -0.004, "structure_is_from": "the Materials Project"}], "energy_above_that_mixture_meV_per_atom": 61}, "structure": {"cell": {"a": 11.72, "b": 9.292, "c": 8.084, "beta": 122.33}, "sites": [["Tl", "4e", 0, 0.1487, 0.25], ["H", "8f", 0.1245, 0.4044, 0.7874], ["I", "4e", 0, 0.7799, 0.25], ["I", "8f", 0.211, 0.447, 0.2793]], "relaxed_in": "r²SCAN+rVV10", "before_relaxation": {"source": "a calculated one from the Alexandria database", "space_group": "C2/c", "cell": {"a": 12.05, "b": 9.261, "c": 9.674, "beta": 125.75}, "sites": [["Tl", "4e", 0, 0.1031, 0.25], ["H", "8f", 0.1389, 0.4259, 0.7885], ["I", "4e", 0, 0.7364, 0.25], ["I", "8f", 0.244, 0.4326, 0.3013]]}}, "notes_on_the_results": {"notes": ["The crystal's relaxation moved far from the starting structure.", "Through its 9 I, Tl shares faces with 2 Tl, edges with 2 Tl, and corners with 6 Tl.", "The strongest bonds, judged by their lengths, form chains, and the shortest contact between those is H–I at 2.16 Å. Between atoms other than H it is I–I at 3.85 Å.", "No moments survive from a start with parallel spins.", "The band gap is indirect, from a point near k = (0.24, 0, −0.21) to the zone-boundary point k = (0.5, 0.5, −0.5). The least direct gap lies at a point near k = (0.41, 0.42, −0.49). Here k is in the reciprocal axes of the conventional cell."]}, "run_times": {"relaxation_and_ground_state": ["The learned potential PET-MAD, first guess at the structure, which DFT may not use (12 atoms): 12 s on 4 vCPUs (Intel Xeon).", "Our DFT code, r²SCAN+rVV10 single point, 2 runs (12 atoms): 8 s (18 k-points) and 22 s (3×3×3 k-mesh, spin-polarised) on 4 vCPUs (Intel Xeon).", "Our DFT code, r²SCAN+rVV10 relaxation, 3 runs (12 atoms): from 6 s (3×3×3 k-mesh, 2 steps) to 26 s (3×3×3 k-mesh, 14 steps) on 16 vCPUs (Intel Xeon), summing to 47 s.", "Our DFT code, r²SCAN+rVV10 single point with band energies, 3 runs (12 atoms, 3×3×3 k-mesh): from 8 s (bands at 62 k-points) to 12 s (bands at 45 k-points) on 16 vCPUs (Intel Xeon), summing to 29 s.", "Our DFT code, r²SCAN+rVV10+SOC single point with band energies, 2 runs (12 atoms, 18 k-points): 13 s (bands at 12 k-points) and 14 s (with a search for the band edges over many further k-points) on 16 vCPUs (Intel Xeon).", "Together these used 30 vCPU-minutes."]}}